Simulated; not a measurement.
{"formula": "Al6C3N2", "space_group": "R-3m", "property": "point defect", "of": {"defect": "C on N's site"}, "method": {"name": "HSE06 supercell at one k-point, with the atoms held where r²SCAN left them after a search in PBEsol, and corrected for its size", "program": "VASP 6.6.1, with our DFT code for the band gap and the permittivities, our DFT code for the step to the valence-band top, and pydefect 0.10.1 for the correction", "known_error": "This sort of defect wasn't checked systematically, but donors' levels deeper than 0.1 eV were 0.3 eV from measured ones on average, and anion vacancies' 0.5 eV; those tests had no host whose gap r²SCAN closes. Any check of this hybrid's levels against measurement, here or in the notes, used r²SCAN's step from the supercell's highest filled level to the valence-band top. None was repeated with the hybrid's own step, which is used here. That step is calculated in our DFT code, and is taken to be the same in VASP."}, "notes": ["Charges from +1 to −1 were calculated, in a supercell of 99 atoms whose images lie 9.8 Å apart. There, at one mean-value k-point, away from Γ, VASP relaxed six defect structures with PBEsol, and then, with r²SCAN, the best at each charge that the defect held. A relaxation stops, often at its first step in the second functional, once it is predicted to gain under 4 meV more in the first or 8 meV in the second, and that gain is counted. One that runs out of steps may have up to 50 meV left. The size correction (after Kumagai and Oba) uses a static permittivity of 12.2 to 13.2 by axis, from our DFT code's perturbation theory with r²SCAN. That functional gives this crystal next to no gap, so the permittivity is a rough one, from a coarse k-mesh that avoids the points of high symmetry, and with the response to a field in HSE06.", "Only the nearest neighbours are listed, so longer bonds may be left out."], "caution": "Some of these results are doubtful; see the notes after them.", "values": {"host_band_gap_eV": 0.41, "stable_charges": [0, -1], "further_charges_may_be_stable": true, "transition_levels": [{"charges": "0/-1", "above_valence_band_eV": null, "below_conduction_band_eV": null}]}, "structure": {"cell": {"a": 3.257, "c": 40.257}, "sites": [["Al", "6c", 0, 0, 0.0873], ["Al", "6c", 0, 0, 0.1893], ["Al", "6c", 0, 0, 0.3087], ["C", "3a", 0, 0, 0], ["C", "6c", 0, 0, 0.1349], ["N", "6c", 0, 0, 0.2636]], "relaxed_in": "r²SCAN", "starting_structure": "a measured one from the Crystallography Open Database"}, "ground_state": {"method": "r²SCAN", "program": "our DFT code", "energy_above_hull_meV_per_atom": 101, "magnetic_order": "none"}, "notes_on_the_results": {"notes": ["VASP then ran HSE06 on two of the defect's structures and on the perfect cell, with the atoms held. Those are the states that were stable in r²SCAN or might become so, and the hybrid hasn't tested any other charge. The valence-band top is the perfect cell's highest level, moved by HSE06's own step from its k-point to the true top, and the gap of 0.4 eV is HSE06's by our DFT code. The step from the perfect cell's highest filled level to the valence-band top is 0.20 eV, by two HSE06 runs in our DFT code on r²SCAN's structures: the perfect supercell at its one k-point, and the crystal's own cell on a k-mesh. Having only one k-point shifts that level, usually downwards through the exact exchange, and counting the step from it cancels that error.", "As the Fermi level rises through the gap, the defect's charge goes from 0 to −1. (0/−1) isn't settled: at a charge of 0, not every starting structure settled in the search for a distortion that traps its hole. It isn't known whether the defect can turn positive.", "Counting from the valence-band top, the study from r²SCAN's energies, in the same gap, has (0/−1) not settled. That study's figures are by VASP.", "At a charge of −1, it has 4 Al at 1.85 to 2.00 Å, where N had 4 Al at 1.81 to 2.01 Å.", "In HSE06 some of the charge is in a band at a charge of 0, so that state is left out.", "These further numbers aren't settled. A state at a charge of 0 isn't counted, since some of the charge is in a band. If it is counted, then by HSE06's own states, at 0 and −1, (0/−1) lies 0.03 eV above the valence-band top. The energy of so spread a hole depends on the cell. At its one k-point, the perfect crystal's highest filled level lies 0.20 eV below the valence-band top, and the hole gains up to 0.12 eV by exchange with itself.", "The remaining notes are on the crystal's structure and ground state.", "The ground state's bands, in r²SCAN, touch or overlap only slightly, and that functional can close a real gap."]}, "run_times": {"this_property": ["Our DFT code, r²SCAN single point (11 atoms, 100 k-points): 5 s on 4 vCPUs (AMD EPYC).", "Our DFT code, HSE06 single point (11 atoms, 128 k-points): 14 s on 16 vCPUs (AMD EPYC).", "Our DFT code, r²SCAN single point with band energies (11 atoms, 196 k-points, bands at 4 k-points): 6 s on 4 vCPUs (AMD EPYC).", "Our DFT code, r²SCAN DFPT permittivity and Born charges with their ground state (11 atoms, 100 k-points): 41 s on 16 vCPUs (AMD EPYC).", "Our DFT code, HSE06 DFPT permittivity and Born charges with their ground state (11 atoms, 100 k-points): 31 min on 16 vCPUs (AMD EPYC).", "Our DFT code, r²SCAN DFPT Γ-point phonons with their ground state (11 atoms, 100 k-points): 2.1 min on 16 vCPUs (AMD EPYC).", "pydefect, finite-size charge corrections, 6 runs: 2 to 3 s each on 4 vCPUs (AMD EPYC), summing to 17 s.", "Our DFT code, HSE06 single point of the perfect supercell for the step to the valence-band top (99 atoms, 1 k-point): 19 s on 16 vCPUs (Intel Xeon).", "Our DFT code, HSE06 single point with band edges for the step to the valence-band top (11 atoms, 162 k-points): 11 s on 16 vCPUs (Intel Xeon).", "Its runs, timed or not, include those on the perfect crystal, and the semilocal search for the defect's structures."]}}